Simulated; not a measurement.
{"formula": "Sr2(PO4)Cl", "space_group": "Pbcm", "property": "band gap", "method": {"name": "HSE06, without phonons or spin–orbit coupling, but for the values that name the coupling", "program": "dft"}, "notes": ["Coordinates of k are in the reciprocal axes of the conventional cell."], "values": {"band_gap_eV": 6.78, "gap_type": "indirect", "valence_top_at": "zone-boundary point k = (0.5, 0, 0)", "conduction_bottom_at": "Γ", "least_direct_gap_eV": 6.9, "least_direct_gap_at": "Γ", "band_gap_with_spin_orbit_eV": 6.78}, "structure": {"cell": {"a": 6.427, "b": 7.356, "c": 11.299}, "sites": [["Sr", "4c", 0.1344, 0.25, 0], ["Sr", "4d", 0.373, 0.5341, 0.25], ["P", "4c", 0.6365, 0.25, 0], ["O", "8e", 0.2232, 0.5843, 0.0247], ["O", "8e", 0.4943, 0.2226, 0.6097], ["Cl", "4d", 0.0117, 0.292, 0.25]], "relaxed_in": "r²SCAN", "starting_structure": "a guess, made by putting other elements into another crystal's structure, and relaxing or resizing it with learned potentials"}, "ground_state": {"method": "r²SCAN", "program": "dft", "energy_above_hull_meV_per_atom": 0, "band_gap_eV": 5.76, "magnetic_order": "none"}, "notes_on_the_results": {"notes": ["Spin–orbit coupling doesn't change the gap in r²SCAN on this structure, and so is taken not to change HSE06's."], "on_the_method": {"known_error": "In our tests on 19 crystals other than halides to which it gave over 6 eV, HSE06 missed the measured gap, mostly an edge of absorption, by 0.65 eV on average, and was usually too narrow."}}, "run_times": {"this_property": ["HSE06 single point with band energies (32 atoms, 12 k-points, bands at 6 k-points): 46 s on 16 vCPUs (Intel Xeon).", "r²SCAN+SOC single point with band energies (32 atoms, 18 k-points, with a search for the band edges over many further k-points): 56 s on 16 vCPUs (Intel Xeon).", "Together these used 27 vCPU-minutes.", "Of these, the runs added for a study of the band edges with spin–orbit coupling (methods run: r²SCAN+SOC) used 15 vCPU-minutes.", "A calculation may also rest on runs that weren't added for it."]}}